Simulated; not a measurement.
{"material": "anatase TiO₂ with 2 Lu for Ti and 1 O vacancy in 12 formula units, in the lowest arrangement found, stress-free", "wanted": "its permittivity, soft modes and gap, as a capacitor's dielectric", "series": ["anatase TiO₂ with 2 M for Ti and 1 O vacancy in 12 formula units, in the lowest arrangement found, stress-free: M changes", "anatase TiO₂ with n times 2 Lu for Ti and 1 O vacancy, in the lowest arrangement found, stress-free: the share changes"], "method": "Plane-wave PAW DFT in VASP 6.6.1 (a patched build, r10 and r13), at 0 K and without spin, in a neutral periodic cell, Ti₁₀Lu₂O₂₃. It has a cutoff of 600 eV, mostly the GW potentials, a correction for Pulay stress, and 16 k-points, moved a quarter of a step off Γ. The 4f shell of Lu is held in the core. The learned potential PET-MAD relaxed all 76 distinct arrangements of the added and missing atoms. It then searched for distortions from 222 shaken starts, and PBEsol relaxed its lowest 2 minima and went on from the lowest. The arrangements had two searches, of which the second and longer favoured symmetric ones, and replaced the first only if PBEsol put it 3 meV per formula unit lower. Each functional relaxed the atoms and the lattice itself, and went on downhill wherever a vibration at Γ was unstable, alone or with a strain, whose stiffness was taken from the learned potential. So only distortions with this cell's period were tried. PBEsol had put another form of the anatase cell, with 7.3% less volume, within 33 meV per formula unit of its own, so r²SCAN+rVV10 and the LDA then relaxed it too. That gave no minimum of this phase over 0.5 meV per formula unit below the one that each functional already had, which may be such a form itself. Force constants are by central differences: along all 102 directions in PBEsol, and along the soft and polar ones (23 in r²SCAN+rVV10 and 32 in the LDA) in the others, with PBEsol's between the rest. Optical permittivities and Born charges are by perturbation theory, which VASP doesn't have for meta-GGAs. So each permittivity that is labelled r²SCAN+rVV10 has that functional's structure and forces, but PBEsol's optical part and Born charges on that structure. For fields of 1 MV/cm, the atoms are relaxed at fixed strain under the field's forces on their zero-field Born charges, with the symmetry that the field leaves. Gaps are on a finer mesh through Γ. A hybrid's is for the r²SCAN+rVV10 structure, as PBEsol's gap there plus the hybrid's change from it on a coarse mesh. The dielectric-dependent hybrid is PBE0 with its share of exact exchange set to 1 over PBEsol's mean optical permittivity there.", "definitions": "Permittivities are relative and at fixed strain, for one domain with classical ions at 0 K, and have no part from moving walls, hopping defects or carriers. a, b and c are the conventional axes of the ideal anatase structure, as this cell deforms them. Where it shears them, values along a, b and c are along the three perpendicular directions that lie nearest to them. A mean is a third of the trace. A numerical range is for every force constant being 0.1 eV/Å² stiffer or softer, and a permittivity is given as over a value where a direction that carries a dipole is too flat to resolve. The permittivity between two fields is the change in electric displacement over the change in field, each applied to the relaxed cell. An axis's soft mode is the lowest transverse vibration that gives at least a tenth of the ions' permittivity along it, or else the one that gives most. Where several give about a tenth, a slight change in the forces can change which that is. A negative frequency is an imaginary one. A polar distortion is one that allows a polarisation which the ions on their ideal sites wouldn't, and may be only a dopant's off-centring. Shifts are from the nearest ideal sites, less the anions' mean shift. Their polarisation has no part from the electrons, and includes that of the atoms that move around a dopant or vacancy, which isn't ferroelectricity. Space groups hold within 0.012 Å, and coordinations are Hoppe's effective ones. A cell's framework is the bonds of the cations on Ti's sites, up to 1.3 times each one's mean length. The cell counts as its phase while it keeps most of the ideal framework's bonds, gains few others, and keeps roughly its shape, so it may be tilted, distorted, or rebuilt around a dopant.", "known_errors": ["Against measurements, where the first method is judged by marks that were set beforehand. In these checks alone, a cell with any polar distortion counts as having a 1/ε of 0, since none of the measured crystals is ferroelectric.", "1/ε of rutile, anatase, SnO₂ and GeO₂ at room temperature, in r²SCAN+rVV10, PBEsol and the LDA: 7 values are off by a mean 27%, 31% and 21%, or with signs −23%, −31% and −19% (mark 20%). That misses.", "1/ε of rutile, titanates and BaZrO₃ under 50 K, in r²SCAN+rVV10, PBEsol and the LDA: 6 values are off by a mean 32%, 49% and 31%, or with signs −27%, −49% and −2.7% (mark 20%). That misses.", "1/ε between undoped oxides or their axes, in r²SCAN+rVV10, PBEsol and the LDA: 20 changes are off by 23%, 24% and 26% of their mean size (mark 50%); the sign is right in 20, 20 and 20 of 20 (mark 80%). That passes. Scored again afterwards, with each polar cell's own permittivity: 20 changes are off by 24%, 26% and 26% of their mean size; the sign is right in 20, 19 and 20 of 20.", "1/ε with doping or alloying, in rutile, perovskites and MgO, where Al in rutile has only a sign, in r²SCAN+rVV10, PBEsol and the LDA: 7 changes are off by 132%, 122% and 136% of their mean size (mark 50%); the sign is right in 8, 5 and 7 of 10 (mark 80%). That misses. Scored again afterwards, with each polar cell's own permittivity: 7 changes are off by 62%, 72% and 63% of their mean size; the sign is right in 8, 6 and 7 of 10.", "SrTiO₃'s permittivity between ±1 MV/cm at room temperature, from a fit that is probably extrapolated, and which of two directions in rutile a field lowers more, in r²SCAN+rVV10, PBEsol and the LDA: 1 value is off by 39%, 54% and 17%, or with signs 39%, 54% and 17% (mark 30%); the sign is right in 1, 1 and 1 of 1 (mark 100%). That misses.", "Undoped oxides' soft modes at room temperature, in r²SCAN+rVV10, PBEsol and the LDA: 11 values are off by a mean 17%, 27% and 15%, or with signs −14%, −27% and −9% (mark 15%). That misses.", "Undoped oxides' lattice constants at room temperature, in r²SCAN+rVV10, PBEsol and the LDA: 12 values are off by a mean 0.2%, 0.3% and 1.2%, or with signs −0.2%, −0.3% and −1.2% (mark 0.5%). That passes.", "Undoped oxides' optical permittivity, which for the first method is PBEsol's on its structure, in r²SCAN+rVV10, PBEsol and the LDA: 7 values are off by a mean 15%, 16% and 15%, or with signs 15%, 16% and 15% (mark 10%). That misses.", "Undoped oxides' gaps, mostly optical ones, in HSE06, the dielectric-dependent hybrid, r²SCAN+rVV10, PBEsol and the LDA: 18 values are off by a mean 8%, 6%, 29%, 42% and 40%, or with signs −2.6%, 3.0%, −29%, −42% and −40% (mark 10%); 11 changes are off by 38%, 20%, 38%, 48% and 43% of their mean size (mark 50%); the sign is right in 10, 11, 10, 9 and 10 of 11 (mark 80%). That passes.", "A ferroelectric cell's permittivity is that of one frozen domain. So a dopant or strain that makes it more polar can lower it here, and yet raise it at room temperature, by bringing the Curie point nearer. No such permittivity has a check against measurements.", "A finer k-mesh moved a soft mode's force constant by up to 0.1 eV/Å² in rutile, anatase and SrTiO₃, which is about 3% of a permittivity of 100, and 30% of one of 1,000. Equivalent axes can differ by as much. Four cases were repeated whole on finer meshes, which moved their gaps by under 1%.", "In the first 63 repeats in Quantum ESPRESSO, with other potentials, PBEsol's 1/ε differed by a median 3%. Soft crystals differed more: KTaO₃'s permittivity was about 330 here and 2,500 there, and BaO's 109 and 75.", "A doped cell is one arrangement, and not an average over them. So the arrangement, and the cell's shape, can decide the sign of a change, and of a trend with the share.", "The learned potential slightly favours polar forms. Of the first 135 cells that were searched again from another seed, two ended lower, by 1 and 4 meV per formula unit. "], "static_permittivity_along_a_b_c": {"PBEsol": [53.6, 31.6, 22.2]}, "mean_static_permittivity": {"PBEsol": 35.8}, "optical_permittivity_along_a_b_c": {"PBEsol": [5.8, 5.24, 5.33]}, "along a (the most polarisable axis in PBEsol)": {"static_permittivity's_numerical_range": {"PBEsol": [51.8, 55.6]}}, "its_share_of_the_ions'_permittivity": {"PBEsol": [0.15, 0.16, 0.14]}, "space_group": {"r²SCAN+rVV10": "P1, whose arrangement is itself polar", "PBEsol": "P1, whose arrangement is itself polar", "LDA": "P1, whose arrangement is itself polar"}, "a_b_c_A": {"PBEsol": [3.777, 3.879, 9.935]}, "angles_deg": {"PBEsol": [89.3, 90.2, 90.3]}, "run_times": ["a search with the learned potential PET-MAD (35 atoms): 288 s on 16 vCPUs (AMD EPYC).", "a search with the learned potential PET-MAD (35 atoms): 392 s on 32 vCPUs (AMD EPYC).", "PBEsol relaxation in VASP, 3 runs (35 atoms): 497 to 860 s each on 32 vCPUs (AMD EPYC, Intel Xeon).", "PBEsol forces on displaced atoms in VASP, 17 runs (35 atoms): 1,699 to 2,721 s each on 32 vCPUs (AMD EPYC, Intel Xeon).", "r²SCAN+rVV10 relaxation in VASP, 3 runs (35 atoms): 1,467 to 1,690 s each on 32 vCPUs (AMD EPYC).", "PBEsol permittivity and Born charges by perturbation theory in VASP, 2 runs (35 atoms): 2,948 to 3,291 s each on 32 vCPUs (AMD EPYC, Intel Xeon).", "r²SCAN+rVV10 forces on displaced atoms in VASP, 14 runs (35 atoms): 711 to 1,554 s each on 32 vCPUs (AMD EPYC, Intel Xeon).", "LDA relaxation in VASP, 3 runs (35 atoms): 393 to 1,334 s each on 32 vCPUs (AMD EPYC, Intel Xeon).", "LDA forces on displaced atoms in VASP, 9 runs (35 atoms): 275 to 2,639 s each on 32 vCPUs (AMD EPYC, Intel Xeon).", "r²SCAN+rVV10 relaxation under constant forces in VASP, 2 runs (35 atoms): 1,952 to 2,257 s each on 32 vCPUs (AMD EPYC).", "r²SCAN+rVV10 levels on a fine mesh in VASP (35 atoms): 549 s on 32 vCPUs (AMD EPYC).", "PBEsol relaxation under constant forces in VASP, 2 runs (35 atoms): 380 to 747 s each on 32 vCPUs (AMD EPYC, Intel Xeon).", "PBEsol levels on a fine mesh in VASP, 2 runs (35 atoms): 321 to 528 s each on 32 vCPUs (AMD EPYC, Intel Xeon).", "LDA permittivity and Born charges by perturbation theory in VASP (35 atoms): 2,545 s on 32 vCPUs (Intel Xeon).", "LDA relaxation under constant forces in VASP, 2 runs (35 atoms): 721 to 868 s each on 32 vCPUs (AMD EPYC).", "LDA levels on a fine mesh in VASP (35 atoms): 404 s on 32 vCPUs (AMD EPYC).", "HSE06 single point in VASP (35 atoms): 1,348 s on 32 vCPUs (AMD EPYC).", "dielectric-dependent hybrid single point in VASP (35 atoms): 808 s on 32 vCPUs (Intel Xeon)."]}